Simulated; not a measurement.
{"formula": "HfZr2Cu4Si4", "space_group": "Immm", "property": "orbital make-up of the electronic states", "method": {"name": "r²SCAN, with Löwdin's projections of the states", "program": "our DFT code", "known_error": "In our tests on 61 crystals, our DFT code and VASP agreed within 0.05 eV on a centre and 1 point on a share nine times in ten, but another choice of orbitals often changes a share by 10 to 60% of itself, and typically moves a centre by 0.1 eV, or by 0.3 for an early metal's d and 0.7 for a metal's p."}, "notes": ["Our DFT code projects the states on free atoms' orbitals, made orthogonal by Löwdin's method, and our own script averages over energy, so counts and shares are approximate.", "A shell's centre is the mean energy of the middle 80% of its filled states, over all its element's atoms, and its marks are the means around their 10% and 90% points. Its count includes its share of the bonds, so a formally empty shell has one too.", "Energies are from the Fermi level, and states are counted down to −12 eV, or −17 for Hf 5d, Zr 4d and Si 3p. A shell may have gaps between its marks, so its centre is a mean and needn't be a level. Weight in a distant band can pull a mark far out, and the centre too.", "Densities of states are of both spins, and are converged to about 5%, except beside narrow peaks and in dips. Those at the Fermi level are averaged over about 0.1 eV, so beside a steep edge they take in its tail.", "The rest of the states lies in shells that aren't named, such as most elements' outer s, or in no orbital, as between the atoms. Most metals' empty p shells aren't projected on, so their neighbours' counts and shares take in part of that weight.", "These states are calculated without spin–orbit coupling, which would split Hf 5d."], "structure": {"cell": {"a": 3.925, "b": 6.343, "c": 13.027}, "sites": [["Hf", "2a", 0, 0, 0], ["Zr", "4j", 0.5, 0, 0.3751], ["Cu", "8l", 0, 0.3079, 0.3302], ["Si", "4h", 0, 0.1929, 0.5], ["Si", "4i", 0, 0, 0.2145]], "relaxed_in": "r²SCAN", "starting_structure": "a calculated one from the Open Quantum Materials Database"}, "values": {"filled_shells": {"Hf 5d": {"electrons_per_atom": 3.3, "centre_eV": -2.81, "lower_mark_eV": -7.4, "upper_mark_eV": -0.4}, "Zr 4d": {"electrons_per_atom": 3.3, "centre_eV": -2.98, "lower_mark_eV": -7.5, "upper_mark_eV": -0.4}, "Cu 3d": {"electrons_per_atom": 9.7, "centre_eV": -4.27, "lower_mark_eV": -5.4, "upper_mark_eV": -2.9}, "Si 3p": {"electrons_per_atom": 3.2, "centre_eV": -4.06, "lower_mark_eV": -7.0, "upper_mark_eV": -1.6}}, "states_at_the_fermi_level_per_eV_per_atom": 0.43, "mean_states_per_eV_per_atom_in_ranges_from_the_fermi_level": {"−1.5 to 0 eV": 0.29, "−0.3 to 0 eV": 0.37, "0 to 0.3 eV": 0.42, "0 to 1.5 eV": 0.38}, "shares_at_the_fermi_level_percent": {"Zr 4d": 46, "Hf 5d": 22, "Si 3p": 11, "Cu 3d": 9, "the rest": 13}, "states_at_the_fermi_level_per_eV_per_atom_of_its_element": {"Hf 5d": 1.04, "Zr 4d": 1.09, "Cu 3d": 0.1, "Si 3p": 0.13}}, "ground_state": {"method": "r²SCAN", "program": "our DFT code", "energy_above_hull_meV_per_atom": 13, "magnetic_order": "none"}, "notes_on_the_results": {"notes": ["Within 1.5 eV of the Fermi level the density of states, per eV and atom and averaged over about 0.1 eV, is highest (0.44) at the lower end of that range. Within 1.5 eV of the Fermi level it is lowest (0.19) at −0.90 eV."]}, "run_times": {"this_property": ["Our DFT code, r²SCAN single point with density of states (11 atoms, 10×10×10 k-mesh, 18×18×18 k-mesh for the density of states): 1.8 min on 16 vCPUs (AMD EPYC)."]}}